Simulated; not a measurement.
{"material": "amorphous Si₆₂Al₃₈ oxynitride with 43% N", "family": "silicate glasses and oxynitrides", "design": {"base": "Al", "second": "Si", "second_percent": 62, "third": null, "third_percent": 0, "fourth": null, "fourth_percent": 0, "nitrogen": 43}, "nominal_atomic_percent": {"Al": 15.26, "N": 25.73, "O": 34.11, "Si": 24.9}, "method": "One cell of this glass, which learned potentials quenched from the melt and DFT then relaxed. One cell's values scatter about the glass's. Springs kept the hot anions from pairing. So fast a quench leaves more disorder than a real glass has, and the composition may really crystallise or unmix. VASP then calculated the cells in r²SCAN+rVV10 at one k-point, without spin. A cell counts as relaxed if no force is over 0.15 eV/Å. A learned potential proposes how the ions follow a strain or a field, and directions in which it slides are pinned. That can leave one cell's modulus a fifth too high. The moduli are Voigt's averages, an upper bound. Neighbours are counted within 1.32 times the cation's usual distance to its three nearest anions, and their means are over the cations. The mean bond length averages each kind of bond's median. The formation energy is from the elements' crystals and molecules, whose runs had their own cutoff and k-meshes, with no correction. The electrons' responses are plain r²SCAN's. The spectrum is of independent electrons on a finer mesh, with the empty bands raised by HSE06's shift. Tauc's line is fitted where α is 30,000 to 200,000 per cm, and no gap is given where it ends well below the cells' lowest transitions. The index is at 633 nm, from ε∞ in a finite field, with that spectrum's dispersion.", "check_against_measurements": {"summary": "Against measurements on dense films and bulk glasses of oxides and oxynitrides, this method's mean error, and its root-mean-square error in a change, were: density 1% low and 5% (45 cases); Young's modulus 18% low and 21% (29 cases); index 1% high and 3% (34 cases); dielectric constant κ 3% low and 37% (76 cases); Tauc gap 13% low and 23% (31 cases, and 1 with no value). Over amorphous materials of all sorts, they were 1% high and 2% for 50 bond lengths, and 1% high and 13% for 53 coordination numbers. No formation energy or thermal conductivity was compared.", "properties": {"density": {"bar": "met", "least_change_taken_as_resolved": "12%"}, "Young's modulus": {"bar": "missed, with an error in a change of 21% (23% among films), against a bar of 11% and 64% for predicting no change", "least_change_taken_as_resolved": "26%"}, "refractive index": {"bar": "missed, with an error in a change of 4.1% among films, against a bar of 3.5% and 19% for predicting no change", "least_change_taken_as_resolved": "7%"}, "dielectric constant κ": {"bar": "missed, with an error in a change of 37% (45% among films), against a bar of 15% and 90% for predicting no change", "least_change_taken_as_resolved": "45%"}, "Tauc gap": {"bar": "missed, with an error in a change of 23%, against a bar of 9% and 39% for predicting no change", "least_change_taken_as_resolved": "26%"}, "mean bond length": {"bar": "missed, with an error in a change of 2.7% among films, against a bar of 2% and 22% for predicting no change", "least_change_taken_as_resolved": "4%"}, "mean coordination number": {"bar": "missed, with an error in a change of 13% (15% among films), against a bar of 10% and 69% for predicting no change", "least_change_taken_as_resolved": "17%"}}}, "atoms_in_the_cell": {"Al": 14, "N": 24, "O": 33, "Si": 24}, "density_g_per_cm3": 2.802, "youngs_modulus_gpa": 157.921, "mean_coordination": 4.0, "mean_bond_length_angstrom": 1.728, "formation_energy_ev_per_atom": -2.178, "bulk_modulus_gpa": 105.634, "shear_modulus_gpa": 63.126, "failures": [], "structure_from_the_learned_potential": {"cubic_cell_side_angstrom": 10.436, "positions_angstrom": {"Al": [[3.095, 9.857, 0.01], [8.841, 1.734, 2.186], [2.206, 3.983, 4.987], [8.473, 9.413, 1.781], [1.402, 4.955, 7.853], [4.604, 5.497, 1.195], [6.491, 2.56, 8.712], [9.98, 8.42, 3.75], [1.132, 4.302, 0.433], [4.277, 3.717, 7.195], [8.592, 0.261, 8.117], [7.509, 3.924, 6.699], [9.885, 7.724, 8.321], [7.759, 4.417, 2.632]], "N": [[9.226, 1.499, 3.947], [5.487, 6.808, 2.065], [6.824, 0.19, 5.374], [9.166, 6.805, 9.716], [10.148, 8.732, 1.953], [1.817, 5.389, 9.581], [9.475, 6.693, 4.167], [4.858, 1.462, 2.477], [2.663, 7.869, 5.85], [8.456, 9.393, 3.925], [5.91, 2.831, 6.807], [6.67, 7.499, 4.778], [1.861, 0.043, 1.223], [4.453, 9.406, 1.096], [4.061, 6.282, 4.279], [2.027, 7.989, 3.058], [7.267, 8.431, 0.748], [0.181, 5.562, 1.568], [2.865, 4.947, 6.523], [0.62, 8.999, 7.666], [4.816, 3.828, 1.821], [9.374, 0.212, 6.434], [5.874, 9.321, 3.05], [9.316, 4.142, 3.554]], "O": [[7.932, 3.612, 8.451], [8.673, 2.962, 5.961], [0.774, 3.102, 5.168], [3.733, 3.355, 4.421], [0.82, 9.432, 4.872], [1.931, 2.759, 0.206], [2.841, 7.574, 8.449], [6.84, 5.29, 3.907], [6.564, 7.024, 8.937], [1.535, 5.382, 3.872], [2.094, 8.119, 0.296], [9.778, 4.072, 10.186], [2.934, 5.813, 1.673], [4.315, 6.409, 9.996], [3.21, 2.506, 7.776], [9.405, 1.559, 8.984], [4.503, 0.477, 6.721], [4.848, 6.663, 7.043], [3.434, 10.028, 3.93], [5.952, 2.242, 10.291], [2.296, 2.399, 2.652], [7.314, 2.817, 2.1], [0.194, 3.724, 7.833], [3.115, 0.055, 8.882], [8.443, 8.918, 8.627], [0.636, 6.569, 7.384], [8.089, 0.529, 1.271], [7.889, 5.36, 1.183], [10.379, 2.122, 1.556], [7.871, 5.587, 6.316], [5.249, 4.587, 8.487], [6.903, 0.882, 8.006], [1.874, 0.608, 6.558]], "Si": [[4.52, 10.251, 2.639], [9.515, 3.148, 8.812], [3.148, 0.922, 7.546], [1.749, 7.836, 7.29], [5.782, 8.418, 1.562], [5.997, 1.074, 6.565], [7.944, 6.312, 4.888], [9.679, 2.936, 4.703], [5.261, 6.201, 8.556], [2.628, 6.777, 9.877], [9.31, 5.573, 0.45], [10.315, 5.457, 3.243], [1.471, 1.721, 1.376], [7.759, 7.799, 9.741], [0.523, 10.165, 6.446], [6.829, 9.166, 4.398], [1.308, 8.897, 1.631], [3.646, 6.426, 5.955], [3.853, 2.806, 2.894], [5.664, 6.553, 3.709], [5.816, 2.476, 1.428], [2.685, 6.412, 3.143], [8.538, 0.386, 4.955], [2.391, 8.908, 4.464]]}}, "structure_relaxed_by_dft": {"cubic_cell_side_angstrom": 10.432, "positions_angstrom": {"Al": [[3.093, 9.849, 0.003], [8.844, 1.741, 2.183], [2.204, 3.985, 4.99], [8.473, 9.41, 1.792], [1.395, 4.952, 7.847], [4.601, 5.495, 1.196], [6.482, 2.569, 8.712], [9.976, 8.422, 3.749], [1.145, 4.301, 0.433], [4.276, 3.722, 7.2], [8.581, 0.255, 8.117], [7.513, 3.923, 6.699], [9.881, 7.714, 8.319], [7.741, 4.411, 2.637]], "N": [[9.244, 1.494, 3.939], [5.49, 6.803, 2.068], [6.822, 0.207, 5.361], [9.162, 6.797, 9.715], [10.143, 8.721, 1.951], [1.817, 5.383, 9.57], [9.478, 6.697, 4.172], [4.85, 1.46, 2.476], [2.666, 7.875, 5.845], [8.441, 9.394, 3.907], [5.911, 2.841, 6.801], [6.672, 7.501, 4.781], [1.857, 0.045, 1.216], [4.456, 9.406, 1.088], [4.056, 6.282, 4.278], [2.027, 7.981, 3.054], [7.272, 8.425, 0.766], [0.181, 5.545, 1.571], [2.866, 4.953, 6.523], [0.615, 8.995, 7.665], [4.825, 3.826, 1.829], [9.359, 0.2, 6.428], [5.84, 9.303, 3.064], [9.305, 4.145, 3.56]], "O": [[7.93, 3.612, 8.451], [8.656, 2.943, 5.955], [0.776, 3.105, 5.173], [3.734, 3.362, 4.424], [0.802, 9.417, 4.868], [1.941, 2.754, 0.197], [2.842, 7.56, 8.435], [6.839, 5.294, 3.91], [6.564, 7.029, 8.941], [1.534, 5.374, 3.876], [2.103, 8.122, 0.29], [9.785, 4.073, 10.174], [2.93, 5.802, 1.67], [4.316, 6.415, 9.995], [3.207, 2.506, 7.764], [9.405, 1.55, 8.982], [4.507, 0.476, 6.714], [4.864, 6.655, 7.034], [3.4, 10.044, 3.917], [5.957, 2.236, 10.29], [2.298, 2.4, 2.65], [7.312, 2.804, 2.114], [0.192, 3.718, 7.819], [3.101, 0.046, 8.866], [8.447, 8.916, 8.63], [0.629, 6.563, 7.38], [8.097, 0.529, 1.271], [7.885, 5.34, 1.183], [10.379, 2.142, 1.551], [7.876, 5.584, 6.323], [5.248, 4.584, 8.496], [6.899, 0.891, 7.999], [1.881, 0.594, 6.536]], "Si": [[4.502, 10.244, 2.634], [9.515, 3.143, 8.807], [3.146, 0.919, 7.533], [1.745, 7.837, 7.282], [5.777, 8.413, 1.564], [5.996, 1.087, 6.557], [7.946, 6.314, 4.893], [9.677, 2.933, 4.703], [5.266, 6.202, 8.557], [2.627, 6.77, 9.87], [9.307, 5.566, 0.452], [10.308, 5.456, 3.243], [1.473, 1.721, 1.371], [7.762, 7.796, 9.75], [0.516, 10.16, 6.445], [6.817, 9.171, 4.397], [1.305, 8.893, 1.631], [3.649, 6.429, 5.955], [3.855, 2.81, 2.896], [5.662, 6.561, 3.714], [5.816, 2.467, 1.433], [2.683, 6.405, 3.142], [8.538, 0.389, 4.943], [2.379, 8.906, 4.458]]}}, "run_times": ["melt and quench on the learned potential PET-MAD-S 1.6 (with VASP's single points, to correct its pressure), 6 runs (95 to 97 atoms): 6,098 to 6,372 s each on 4 vCPUs (AMD EPYC).", "r²SCAN+rVV10 relaxation in VASP, 6 runs (95 to 97 atoms): 153 to 319 s each on 16 vCPUs (AMD EPYC, Intel Xeon).", "r²SCAN response to a field in VASP, 4 runs (97 atoms): 592 to 985 s each on 16 vCPUs (AMD EPYC).", "r²SCAN+rVV10 force constants in VASP, 4 runs (97 atoms): 387 to 951 s each on 16 vCPUs (AMD EPYC, Intel Xeon).", "r²SCAN+rVV10 elastic constants in VASP, 6 runs (95 to 97 atoms): 512 to 832 s each on 16 vCPUs (AMD EPYC, Intel Xeon).", "HSE06 levels in VASP, 4 runs (97 atoms): 96 to 116 s each on 16 vCPUs (AMD EPYC, Intel Xeon).", "r²SCAN optical spectrum in VASP, 4 runs (97 atoms): 334 to 482 s each on 16 vCPUs (AMD EPYC, Intel Xeon)."]}